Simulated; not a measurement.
{"material": "amorphous SiO₂/largely crystalline HfO₂ with an oxide layer of 75% Ge and 25% Pm", "family": "dipole layers between amorphous silica and largely crystalline hafnia", "design": {"dopant": "Ge", "codopant": "Pm", "share": 25}, "added_cations_1e14_per_cm2": {"Ge": 5.44, "Pm": 1.81}, "method": "Learned potentials made this structure. NEP89 quenched the two films, and PET-MAD relaxed them, and then, with every mass set to 25 u, melted the middle of the stack at 5000 K, held it at 3200 K for 4.5 ps, cooled it to 1400 K in 9 ps and then to 100 K, and relaxed it. r²SCAN in our DFT code at 500 eV (PAW, Γ point, dipole correction) then relaxed it for up to 12 steps, towards 0.12 eV/Å. Atoms tagged 0 stayed where the potentials put them, and those tagged 2 moved as one body. The undoped stacks' and crystalline oxides' values were calculated beforehand in our DFT code, with the same PAW files. A threshold shift is the vacuum step of a blank, which is the same stack with a layer of HfO₂, less this stack's. The learned potential is poor for open 4f shells, so it melted La in place of Pm, and only the DFT relaxation tells the two apart. There Pm is trivalent, with its 4f electrons held in the core, so their levels are left out of the gap.", "check_against_measurements": "This method missed its check: for six elements, differences between mean shifts were 0.32 V off, where 0.25 was allowed and predicting no change gives 0.44. That supports a large change's direction, and not its size. The other quantities are unchecked. No measured shift was compared for Ge. No measured shift was compared for Pm.", "limits": "There is no silicon channel, gate metal or fixed charge, and the layer was put at the interface by hand. The potentials have no explicit long-range electrostatics. PET-MAD's energies favour large dipoles more than r²SCAN's do, so it probably exaggerates differences between layers. The slab's free faces can set its gap. The melt's height is fixed by an assumed volume for each oxide, which the added thickness mostly repeats.", "note": "This is one small glass. Its step scatters from glass to glass by 0.6 to 1.2 V, depending on the layer, so only the mean of many is a prediction. A state's shares are as our DFT code divides it among the atoms, and another division would give other shares.", "caution": "Some of these results are doubtful; see the notes after them.", "zero_of_the_shifts": "The blank only adds HfO₂ to HfO₂, which should shift nothing, yet its vacuum step lies 0.26 ± 0.05 V from that of the stack with no layer, for an unknown cause. So the zero of these shifts is unsure by about that much, and those from the blank were mostly more negative than the measured ones. This layer's mean shift is negative from the blank and positive from the stack with no layer, so the calculation doesn't show which way it moves a threshold.", "threshold_shift_of_all_cells_V": {"mean": -0.128, "standard_error": 0.075, "cells": 126, "mean_from_the_stack_with_no_layer": 0.147}, "r2SCAN": {"vacuum_step_hafnia_less_silica_eV": -2.394, "slab_gap_eV": 3.647, "highest_filled_state_shares": {"Si": 0.03, "O": 0.94, "Hf": 0.0, "Ge": 0.0, "Pm": 0.02}, "lowest_empty_state_shares": {"Si": 0.02, "O": 0.56, "Hf": 0.18, "Ge": 0.21, "Pm": 0.02}, "threshold_shift_V": 0.482, "largest_force_left_eV_per_angstrom": 0.099, "dopants": {"Ge": {"effective_coordination_number": 3.95, "oxygen_bond_angstrom": 1.75, "share_of_its_oxygens_on_Si": 0.35, "share_of_its_oxygens_on_Hf": 0.4}, "Pm": {"effective_coordination_number": 4.36, "oxygen_bond_angstrom": 2.309, "share_of_its_oxygens_on_Si": 0.33, "share_of_its_oxygens_on_Hf": 0.56}}, "Si_O_Si_bridges": 43, "oxygens_on_one_Si": 10, "O_O_bonds": 0}, "structure_from_the_learned_potentials": {"cell_angstrom": [10.5, 10.5, 29.0], "elements": "Si Si O O O O Si Si O Si Si Si O O Si O O O O O Si Si Si O Si Si O O Si Si O Si O O O O O Si Si O O O O O O O O O O O Si O Si O O O Si O O O Si O O O O O O O O Si Si O O O O O O O O Hf Hf O Hf Hf O O Hf O O Hf Hf O O O Hf O O O O O O O Hf O O Hf Hf Hf Hf O O Hf Hf O O O Hf Hf O O O O O O Hf O O Hf Hf O O O O Hf O O Hf O O O Hf O Hf O O Ge O Ge O O O Pm O O Ge Ge O Pm O O Ge O Ge O O O O", "tags": "01010001011101111101010101100000111011110001101110110101101000011001101012222211222222211221121212121111111222211221222111212212121221111122111111111111111111111111111", "positions_angstrom": [[0.085, 1.847, 6.207], [1.13, 8.231, 9.245], [5.733, 1.923, 8.869], [3.825, 5.736, 10.436], [9.48, 2.924, 5.575], [9.494, 8.159, 6.147], [8.336, 3.964, 6.202], [9.166, 0.794, 13.034], [6.788, 7.422, 5.917], [3.449, 4.305, 11.039], [6.074, 1.464, 10.404], [4.274, 0.514, 12.657], [6.843, 3.628, 5.628], [3.37, 7.854, 11.961], [4.456, 7.113, 11.007], [2.03, 4.445, 11.864], [5.778, 6.69, 11.846], [7.875, 4.804, 11.968], [8.656, 5.58, 6.098], [5.709, 2.476, 19.682], [0.212, 9.227, 6.498], [1.656, 4.785, 13.433], [4.4, 2.756, 8.474], [8.708, 2.334, 12.724], [8.275, 7.118, 6.578], [8.882, 7.652, 9.552], [8.066, 10.092, 13.512], [4.267, 8.167, 5.135], [3.259, 9.254, 5.886], [3.869, 7.798, 8.254], [1.657, 8.867, 5.774], [5.261, 3.991, 5.889], [6.879, 2.731, 10.966], [8.073, 7.041, 10.751], [1.699, 9.183, 10.404], [4.216, 2.88, 5.264], [2.833, 10.33, 12.509], [6.599, 9.902, 14.231], [7.367, 6.348, 12.013], [3.541, 3.295, 9.758], [1.594, 2.156, 5.658], [10.28, 0.24, 6.011], [2.362, 7.375, 8.682], [4.734, 7.97, 9.635], [10.317, 0.714, 14.193], [8.092, 7.309, 8.199], [9.532, 0.295, 11.524], [4.723, 1.138, 11.232], [8.64, 1.304, 9.11], [3.715, 9.208, 7.456], [8.283, 3.338, 11.468], [8.878, 9.244, 9.583], [5.203, 6.975, 5.814], [5.548, 4.212, 14.696], [8.313, 3.641, 7.783], [6.98, 0.143, 10.621], [8.557, 0.145, 10.218], [0.012, 2.103, 7.808], [10.438, 7.188, 9.626], [4.516, 6.73, 7.254], [3.172, 1.799, 5.935], [5.078, 5.465, 5.189], [3.427, 1.845, 7.546], [0.252, 4.065, 13.806], [9.369, 3.431, 10.196], [3.462, 0.288, 5.378], [4.916, 3.97, 7.501], [7.008, 6.005, 16.389], [4.543, 3.882, 12.159], [9.313, 2.744, 8.676], [2.134, 8.957, 11.958], [0.502, 9.185, 8.116], [6.43, 8.6, 15.215], [4.366, 4.365, 22.052], [1.889, 2.61, 23.81], [4.698, 6.115, 23.864], [9.948, 2.608, 23.864], [1.89, 6.112, 23.81], [4.217, 1.676, 13.796], [9.6, 6.126, 18.42], [3.256, 9.612, 22.337], [7.138, 9.614, 23.808], [5.843, 7.861, 23.438], [0.592, 4.357, 23.439], [4.366, 0.863, 22.053], [1.838, 7.863, 21.851], [0.591, 7.858, 23.438], [1.489, 6.305, 13.937], [8.494, 0.865, 18.292], [0.594, 0.858, 23.439], [8.506, 9.611, 22.336], [0.457, 0.566, 17.436], [5.429, 4.471, 18.226], [9.618, 0.859, 22.052], [4.126, 2.846, 18.449], [7.088, 7.858, 21.851], [10.16, 5.911, 16.117], [1.889, 9.61, 23.81], [0.249, 4.448, 18.255], [7.14, 6.114, 23.811], [7.113, 2.859, 16.723], [2.994, 9.582, 20.237], [6.886, 4.357, 19.713], [9.415, 9.387, 16.156], [8.191, 2.645, 20.163], [1.598, 7.887, 19.738], [1.546, 4.386, 19.75], [3.255, 6.114, 22.337], [5.841, 0.861, 23.439], [4.698, 9.611, 23.863], [7.136, 2.61, 23.808], [4.322, 9.63, 18.662], [9.53, 9.546, 18.252], [9.949, 6.109, 23.861], [1.838, 4.361, 21.854], [5.73, 9.602, 20.028], [8.505, 2.608, 22.338], [8.506, 6.109, 22.336], [4.696, 2.615, 23.865], [8.272, 9.587, 20.145], [2.914, 2.696, 20.179], [0.486, 9.683, 19.741], [9.616, 4.357, 22.053], [8.345, 7.842, 18.223], [3.256, 2.614, 22.336], [7.088, 0.86, 21.852], [5.668, 7.981, 17.968], [5.841, 4.362, 23.44], [9.48, 2.733, 18.195], [7.086, 4.363, 21.854], [5.886, 0.412, 17.874], [1.838, 0.864, 21.852], [9.617, 7.86, 22.049], [7.001, 7.868, 19.745], [8.254, 6.127, 20.17], [2.977, 6.138, 20.173], [7.03, 0.858, 19.719], [3.231, 0.841, 18.406], [4.367, 7.863, 22.05], [9.948, 9.609, 23.863], [1.678, 0.849, 19.713], [0.443, 6.19, 20.005], [4.28, 6.13, 18.554], [1.557, 9.272, 15.479], [4.432, 2.319, 16.535], [5.966, 1.533, 16.502], [0.446, 2.422, 19.62], [9.894, 4.317, 15.311], [5.386, 9.923, 13.173], [6.548, 0.737, 15.12], [0.423, 7.769, 18.014], [1.967, 7.14, 16.043], [7.905, 7.01, 13.356], [8.285, 4.452, 18.26], [6.909, 4.349, 15.741], [5.894, 7.333, 16.275], [5.734, 6.229, 19.943], [9.768, 7.825, 14.116], [0.801, 8.587, 12.739], [3.092, 7.956, 18.286], [4.294, 3.412, 13.822], [9.992, 2.889, 16.29], [0.297, 10.45, 15.752], [2.813, 4.113, 14.395], [4.301, 6.598, 16.327], [2.922, 4.519, 18.22], [8.269, 4.371, 14.699]]}, "structure_after_r2SCAN": {"cell_angstrom": [10.5, 10.5, 29.0], "elements": "Si Si O O O O Si Si O Si Si Si O O Si O O O O O Si Si Si O Si Si O O Si Si O Si O O O O O Si Si O O O O O O O O O O O Si O Si O O O Si O O O Si O O O O O O O O Si Si O O O O O O O O Hf Hf O Hf Hf O O Hf O O Hf Hf O O O Hf O O O O O O O Hf O O Hf Hf Hf Hf O O Hf Hf O O O Hf Hf O O O O O O Hf O O Hf Hf O O O O Hf O O Hf O O O Hf O Hf O O Ge O Ge O O O Pm O O Ge Ge O Pm O O Ge O Ge O O O O", "tags": "01010001011101111101010101100000111011110001101110110101101000011001101012222211222222211221121212121111111222211221222111212212121221111122111111111111111111111111111", "positions_angstrom": [[0.085, 1.847, 6.207], [1.145, 8.251, 9.244], [5.733, 1.923, 8.869], [3.973, 5.764, 10.362], [9.48, 2.924, 5.575], [9.494, 8.159, 6.147], [8.336, 3.964, 6.202], [9.315, 0.905, 12.933], [6.788, 7.422, 5.917], [3.538, 4.36, 10.982], [6.104, 1.49, 10.393], [4.313, 0.563, 12.625], [6.843, 3.628, 5.628], [3.36, 7.844, 11.916], [4.504, 7.161, 10.98], [2.14, 4.594, 11.806], [5.802, 6.79, 11.879], [7.863, 4.861, 11.95], [8.656, 5.58, 6.098], [5.878, 2.679, 19.468], [0.212, 9.227, 6.498], [1.796, 4.942, 13.363], [4.4, 2.756, 8.474], [8.778, 2.426, 12.708], [8.275, 7.118, 6.578], [8.893, 7.681, 9.537], [8.245, 10.185, 13.427], [4.267, 8.167, 5.135], [3.259, 9.254, 5.886], [3.869, 7.798, 8.254], [1.657, 8.867, 5.774], [5.261, 3.991, 5.889], [6.904, 2.754, 10.97], [8.07, 7.072, 10.726], [1.736, 9.229, 10.372], [4.216, 2.88, 5.264], [2.9, 10.322, 12.505], [6.759, 10.073, 14.098], [7.392, 6.417, 12.01], [3.545, 3.316, 9.742], [1.594, 2.156, 5.658], [10.28, 0.24, 6.011], [2.362, 7.375, 8.682], [4.75, 8.032, 9.619], [10.511, 0.883, 14.053], [8.092, 7.309, 8.199], [9.628, 0.432, 11.412], [4.737, 1.179, 11.202], [8.592, 1.324, 9.062], [3.715, 9.208, 7.456], [8.298, 3.4, 11.451], [8.884, 9.27, 9.58], [5.203, 6.975, 5.814], [5.715, 4.262, 14.546], [8.313, 3.641, 7.783], [7.019, 0.178, 10.655], [8.578, 0.183, 10.184], [0.012, 2.103, 7.808], [10.45, 7.223, 9.664], [4.516, 6.73, 7.254], [3.172, 1.799, 5.935], [5.078, 5.465, 5.189], [3.427, 1.845, 7.546], [0.385, 4.211, 13.68], [9.385, 3.446, 10.184], [3.462, 0.288, 5.378], [4.916, 3.97, 7.501], [7.104, 6.182, 16.234], [4.619, 3.911, 12.099], [9.313, 2.744, 8.676], [2.156, 8.986, 11.924], [0.502, 9.185, 8.116], [6.607, 8.845, 15.168], [4.522, 4.602, 21.846], [2.046, 2.846, 23.604], [4.855, 6.351, 23.658], [10.104, 2.844, 23.659], [2.046, 6.349, 23.605], [4.209, 1.738, 13.756], [9.764, 6.348, 18.244], [3.412, 9.848, 22.131], [7.294, 9.85, 23.603], [6.0, 8.097, 23.233], [0.748, 4.594, 23.234], [4.522, 1.099, 21.847], [1.994, 8.099, 21.646], [0.747, 8.095, 23.232], [1.604, 6.45, 13.901], [8.695, 1.064, 18.101], [0.75, 1.094, 23.234], [8.663, 9.847, 22.131], [0.687, 0.645, 17.215], [5.58, 4.686, 18.043], [9.774, 1.096, 21.846], [4.288, 3.064, 18.252], [7.245, 8.095, 21.646], [10.316, 6.098, 15.97], [2.046, 9.847, 23.604], [0.385, 4.66, 18.108], [7.296, 6.35, 23.606], [7.282, 3.036, 16.611], [3.162, 9.8, 20.034], [7.04, 4.581, 19.508], [9.648, 9.477, 15.929], [8.35, 2.872, 19.958], [1.766, 8.103, 19.536], [1.713, 4.601, 19.552], [3.411, 6.351, 22.131], [5.997, 1.097, 23.234], [4.854, 9.848, 23.658], [7.292, 2.847, 23.603], [4.489, 9.838, 18.456], [9.722, 9.754, 18.026], [10.105, 6.345, 23.656], [1.994, 4.598, 21.648], [5.889, 9.819, 19.828], [8.661, 2.845, 22.132], [8.662, 6.346, 22.131], [4.852, 2.851, 23.659], [8.435, 9.805, 19.944], [3.08, 2.919, 19.98], [0.647, 9.885, 19.548], [9.772, 4.593, 21.847], [8.514, 8.061, 18.024], [3.412, 2.85, 22.131], [7.244, 1.097, 21.647], [5.818, 8.161, 17.785], [5.997, 4.599, 23.235], [9.607, 2.966, 18.035], [7.242, 4.599, 21.648], [6.074, 0.59, 17.668], [1.995, 1.1, 21.646], [9.773, 8.097, 21.844], [7.167, 8.091, 19.536], [8.417, 6.356, 19.977], [3.146, 6.363, 19.98], [7.202, 1.058, 19.504], [3.421, 1.055, 18.219], [4.523, 8.1, 21.844], [10.104, 9.845, 23.658], [1.844, 1.045, 19.494], [0.611, 6.415, 19.829], [4.443, 6.346, 18.369], [1.813, 9.374, 15.293], [4.603, 2.506, 16.354], [6.142, 1.723, 16.305], [0.621, 2.611, 19.402], [10.054, 4.479, 15.181], [5.488, 10.026, 13.12], [6.722, 0.978, 14.896], [0.611, 7.948, 17.812], [2.121, 7.309, 15.928], [7.974, 7.104, 13.326], [8.425, 4.696, 18.062], [7.046, 4.518, 15.605], [6.007, 7.514, 16.08], [5.898, 6.45, 19.755], [9.848, 7.858, 14.076], [0.788, 8.689, 12.683], [3.25, 8.166, 18.086], [4.383, 3.475, 13.762], [10.188, 3.066, 16.168], [0.541, 10.538, 15.527], [2.945, 4.268, 14.336], [4.408, 6.802, 16.137], [3.072, 4.745, 18.023], [8.427, 4.555, 14.6]]}, "notes_on_the_results": {"known_limit": "Where our DFT code holds a lanthanide's 4f shell in the core, it uses pslibrary's PAW files with an added f projector. That projector was set by agreement with VASP, so a repeat in VASP isn't wholly independent. "}, "run_times": ["melt and quench of 2 cells with the learned potential PET-MAD, 64 runs (167 atoms): 2,065 to 4,726 s each on 4 vCPUs (AMD EPYC, Intel Xeon).", "r²SCAN relaxation in our DFT code, 127 runs (167 atoms): 105 to 1,175 s each on 16 vCPUs (AMD EPYC, Intel Xeon).", "HSE06 single point in our DFT code, 4 runs (167 atoms): 451 to 855 s each on 16 vCPUs (AMD EPYC)."]}